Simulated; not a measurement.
{"molecule": "HfBr(NMe2)", "what": "The cross section and rate for the ionisation of bromo(dimethylamido)hafnium by electrons, with its polarisability, in the gas", "formula": "C2H6BrHfN", "ligands": {"NMe2": "dimethylamido"}, "about": "Each species is calculated as one molecule in vacuum, in its lowest form found. Molecules are chosen to fill series, and some have never been made.", "series": ["The ions of Hf(NMe2)X, in the gas", "The ions of HfBrX, in the gas", "The ions of HfBr₂₋ₙ(NMe2)ₙ, in the gas", "The ions of HfBr(NMe2)ₙ, in the gas"], "method": {"structure": "The lowest form found of the neutral, a singlet, from starts that the learned potential OrbMol-v2 proposed. It was relaxed in ωB97X-D3(BJ), in PySCF.", "cross_section": "The binary-encounter-Bethe (BEB) model of Kim and Rudd (Phys. Rev. A 50, 3954), a formula with no fitted constant, on the binding and kinetic energies of Hartree–Fock orbitals from PySCF 2.15.1. Those are in def2-TZVP. The level with the largest share (100%) of the orbital that ωB97X-D3(BJ)'s ion lacks is moved to ωB97M-V's vertical ionisation energy, as is any that lies above that, and the others keep Hartree–Fock's energies, which are often too deep. The rates depend strongly on those levels, so they're rougher than the peak. It's the total over all the ions that a collision gives, but leaves out excitation followed by autoionisation. Orbitals of like energies are listed together. Atoms beyond Ne have that basis uncontracted, and SBKJC core potentials, after Huo and Kim (Chem. Phys. Lett. 319, 576). Ionisation from those cores is left out.", "on_G₀W₀'s_levels": "The same sum, on ωB97X-D3(BJ)'s orbitals in that basis, with their binding energies from PySCF's G₀W₀ (density-fitted, by analytic continuation), and with no level moved. Each estimates a band of the photoelectron spectrum, without spin–orbit coupling, though beyond about 20 eV a real band often breaks up into satellites. Levels that DFT puts deeper than 40 eV only keep DFT's energies, and are marked so. A level's make-up is Löwdin's, in the free atoms' orbitals.", "dipole_and_polarisability": "ωB97M-V without its VV10 term, in PySCF, with all electrons in x2c-TZVPPall and diffuse functions. The polarisability is the electronic part alone, from the dipole in small static fields."}, "checks_against_measurements": ["On 1 measured peak cross section of a transition metal's compound, BEB on Hartree–Fock's levels is off by 0.30 Å² (2.0%), but that is too few to judge. BEB on G₀W₀'s levels is off by 9.7%.", "The rates, and the cross sections away from the peak, aren't checked.", "On 23 measured first photoelectron bands of transition metals' compounds (mostly closed shells), G₀W₀ is off by a mean of 0.25 eV (2.6%) and at most 0.7 eV, which passes the limit of 5% that was set beforehand. Their deeper levels aren't checked.", "On 16 measured polarisabilities (of hydrides, halides, three metallocenes and OsO4), ωB97M-V is off by a mean of 0.31 Å³ (3.6%), which passes the limit of 6% that was set beforehand, as do its trends. It had no case like this one, so this counts as unchecked."], "vertical_ionisation_energy_eV": {"ωB97M-V": 6.91, "PBE0-D3(BJ)": 6.69, "r²SCAN-D4": 6.71, "B2GP-PLYP-D3(BJ)": 6.72, "CCSD(T)": 6.93}, "Hartree–Fock_orbitals_[binding_eV,kinetic_eV,electrons]": [[6.7, 17.4, 2, "moved to the ionisation energy"], [10.1, 38.4, 2], [11.3, 18.0, 4], [12.3, 24.2, 2], [13.3, 36.5, 2], [14.5, 33.6, 2], [15.3, 27.7, 2], [16.8, 34.0, 2], [17.3, 26.2, 2], [17.7, 29.1, 2], [23.0, 40.4, 2], [26.4, 36.8, 2], [27.3, 14.2, 2], [32.5, 47.2, 2], [45.6, 43.4, 6], [82.4, 33.2, 2], [306.6, 436.0, 4], [423.2, 601.9, 2]], "BEB_cross_section_Å²": {"8 eV": 0.508, "10 eV": 1.4, "12 eV": 2.53, "15 eV": 4.8, "20 eV": 8.46, "30 eV": 13.1, "50 eV": 16.3, "70 eV": 16.7, "100 eV": 15.8, "200 eV": 12.2, "500 eV": 7.0, "1000 eV": 4.21}, "its_peak": {"eV": 65, "Å²": 16.7}, "BEB_rate_coefficient_for_Maxwellian_electrons_m³_per_s": {"kT = 2 eV": {"value": 1.6e-15, "with_the_methods'_highest_and_lowest_ionisation_energies": [1.6e-15, 1.9e-15]}, "kT = 3 eV": {"value": 8.1e-15, "with_the_methods'_highest_and_lowest_ionisation_energies": [8.1e-15, 8.9e-15]}, "kT = 5 eV": {"value": 3.6e-14, "with_the_methods'_highest_and_lowest_ionisation_energies": [3.6e-14, 3.8e-14]}, "kT = 10 eV": {"value": 1.5e-13, "with_the_methods'_highest_and_lowest_ionisation_energies": [1.4e-13, 1.5e-13]}}, "on_G₀W₀'s_levels": {"G₀W₀_levels_[binding_eV,kinetic_eV,electrons,make-up]": [[6.7, 18.5, 2, "57% Hf 6s, 36% Hf 5d"], [9.3, 39.2, 2, "62% N 2p"], [10.6, 20.0, 2, "87% Br 4p"], [10.7, 17.8, 2, "88% Br 4p"], [11.5, 26.4, 2, "66% Br 4p"], [12.3, 34.7, 2, "27% N 2p, 22% Br 4p"], [13.7, 33.9, 2, "52% C 2p, 33% H 1s"], [14.5, 28.3, 2, "59% C 2p, 37% H 1s"], [15.7, 35.3, 2, "47% C 2p, 29% N 2p"], [16.2, 27.8, 4, "50% C 2p, 24% H 1s"], [20.5, 41.4, 2, "31% H 1s, 23% C 2s"], [23.1, 14.3, 2, "90% Br 4s"], [23.4, 38.0, 2, "47% C 2s, 31% H 1s"], [27.7, 47.9, 2, "41% N 2s, 26% C 2s"], [41.5, 43.4, 6, "98% Hf 5p", "DFT's"], [73.9, 33.7, 2, "98% Hf 5s", "DFT's"], [280.6, 435.5, 4, "99% C 1s", "DFT's"], [392.2, 601.4, 2, "100% N 1s", "DFT's"]], "BEB_cross_section_Å²": {"8 eV": 0.646, "10 eV": 1.66, "12 eV": 3.13, "15 eV": 5.79, "20 eV": 9.91, "30 eV": 15.0, "50 eV": 18.4, "70 eV": 18.7, "100 eV": 17.6, "200 eV": 13.4, "500 eV": 7.67, "1000 eV": 4.6}, "its_peak": {"eV": 62, "Å²": 18.7}, "BEB_rate_coefficient_for_Maxwellian_electrons_m³_per_s": {"kT = 2 eV": 2e-15, "kT = 3 eV": 9.8e-15, "kT = 5 eV": 4.3e-14, "kT = 10 eV": 1.7e-13}, "agreement": "Its first level, at 6.68 eV, is 2% below ωB97M-V's vertical ionisation energy without its spin–orbit shift. Its peak is 12% above that on Hartree–Fock's levels, and its rate at kT = 3 eV is 21% above theirs."}, "in_ωB97M-V": {"dipole_moment_D": 3.66, "mean_polarisability_Å³": 18.5}, "atoms_in_ωB97X-D3(BJ)_Å": "Hf 0.000 0.000 0.000; Br 0.554 1.342 2.013; C 1.274 -2.918 -0.214; N 0.465 -1.810 -0.675; C -0.182 -2.065 -1.958; H 2.076 -3.147 -0.928; H 0.668 -3.824 -0.083; H 1.731 -2.671 0.746; H -0.860 -2.925 -1.903; H -0.791 -1.201 -2.275; H 0.554 -2.239 -2.752", "run_times": ["ωB97X-D3(BJ) relaxations of a neutral species, with its vibrations, and its single points in four functionals and with spin–orbit coupling, and its ions at that structure, its Hartree–Fock orbitals and its dipole in small fields, in PySCF (11 atoms): 2,136 s on 8 vCPUs (AMD EPYC).", "a repeat of a neutral's Hartree–Fock orbitals, in PySCF (11 atoms): 41 s on 16 vCPUs (AMD EPYC).", "ωB97X-D3(BJ) single points of a neutral and its cation, with the neutral's Hartree–Fock orbitals and G0W0 levels, in PySCF (11 atoms): 118 s on 8 vCPUs (Intel Xeon)."]}